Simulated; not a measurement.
{"formula": "PdPtB", "space_group": "Pmn2_1", "property": "relaxed structure and formation energy", "method": {"name": "r²SCAN", "program": "our DFT code", "known_error": "On alloys and other crystals with few anions or none in our tests, it missed measured formation enthalpies by 0.05 eV per atom and volumes by 1.5% on average. Its competing phases and elements may have used any of our builds. Put on one zero, their energies agreed within 0.13 meV per atom in nine of ten, but about one magnetic run in fifty ended in another state."}, "notes": ["A learned potential took the relaxation's first steps, and DFT finished it. No distortion of lower symmetry was looked for, except any that an order of spins or orbitals brings, so the crystal may be unstable against one.", "The values with spin–orbit coupling rest on a further run, with no atom moved. All the others leave it out. In our tests on six compounds, our DFT code and VASP differed by 0.01 eV per atom on average in the coupling's effect on the formation energy.", "The hull is built from a list of measured and predicted phases of these elements, in the same method. Most of those were relaxed by a learned potential and then loosely by DFT, which in a few left the potential's cell as it was.", "In our tests the cohesive energies of 22 transition metals missed by 0.4 eV per atom on average, and a compound carries its elements' errors in proportion.", "The states at the Fermi level are averaged over about 0.1 eV.", "The formation energy is relative to fcc Pd (ferromagnetic in r²SCAN, unlike the real metal; the moments lower that metal by about 10 meV per Pd atom), fcc Pt and α-rhombohedral B."], "values": {"formation_energy_eV_per_atom": -0.306, "energy_above_hull_meV_per_atom": 9, "cohesive_energy_eV_per_atom": 5.63, "band_gap_eV": 0.0, "states_at_fermi_level_per_eV_per_atom": 0.22, "unenhanced_sommerfeld_coefficient_mJ_per_K2_per_mol_of_atoms": 0.52, "density_g_per_cm3": 13.35, "volume_Å3_per_atom": 12.95, "magnetic_order": "none", "formation_energy_with_spin_orbit_eV_per_atom": -0.283, "band_gap_with_spin_orbit_eV": 0.0, "states_at_fermi_level_with_spin_orbit_per_eV_per_atom": 0.23, "dimensions_of_bonding": 3, "is_polar": true, "nearest_neighbours_Å": {"Pt–B": 2.09, "Pd–B": 2.18}, "neighbours": {"Pd": "3 B (2 at 2.18 and 1 at 2.20 Å) and 6 Pt at 2.80 to 2.91 Å", "Pt": "3 B (2 at 2.09 and 1 at 2.12 Å) and 6 Pd at 2.80 to 2.91 Å", "B": "3 Pt (2 at 2.09 and 1 at 2.12 Å) and 3 Pd (2 at 2.18 and 1 at 2.20 Å) [BPt₃Pd₃ octahedron, angles 82 to 101°]"}, "shortest_distances_of_other_pairs_Å": {"Pd–Pd": 3.16, "Pt–Pt": 3.16}, "lowest_mixture_of_other_formulas": [{"formula": "Pd3PtB2", "space_group": "Pm", "share_of_atoms": 0.5, "formation_energy_eV_per_atom": -0.3, "structure_is_from": "OQMD"}, {"formula": "PdPt3B2", "space_group": "Pm", "share_of_atoms": 0.5, "formation_energy_eV_per_atom": -0.302, "structure_is_from": "OQMD"}], "energy_above_that_mixture_meV_per_atom": -4}, "structure": {"cell": {"a": 3.218, "b": 4.431, "c": 5.448}, "sites": [["Pd", "2a", 0, 0.0033, 0], ["Pt", "2a", 0, 0.495, 0.3231], ["B", "2a", 0, 0.7316, 0.6616]], "relaxed_in": "r²SCAN", "before_relaxation": {"source": "a calculated one from the Open Quantum Materials Database", "space_group": "Pmn2_1", "cell": {"a": 3.221, "b": 4.559, "c": 5.377}, "sites": [["Pd", "2a", 0, 0.0017, 0], ["Pt", "2a", 0, 0.4951, 0.3197], ["B", "2a", 0, 0.7349, 0.6601]]}}, "notes_on_the_results": {"notes": ["The crystal lies 9 meV per atom above another structure of this formula, one from Alexandria in space group Pmn2_1 too but with its atoms arranged differently. That structure has a formation energy of −0.314 eV per atom and 12.9 Å³ per atom, and is listed with 18 atoms in its primitive cell. On its own mesh of k-points, that structure's gap is zero in r²SCAN.", "No lower state came from starting with parallel spins."]}, "run_times": {"relaxation_and_ground_state": ["The learned potential PET-MAD, first guess at the structure, which DFT may not use (6 atoms): 13 s on 4 vCPUs (AMD EPYC).", "Our DFT code, r²SCAN single point, 5 runs (6 atoms): from 10 s (420 k-points, light settings) to 21 s (1,056 k-points) on 4 vCPUs (AMD EPYC), summing to 72 s.", "Our DFT code, r²SCAN relaxation (6 atoms, 480 k-points, 6 steps): 20 s on 4 vCPUs (AMD EPYC).", "Our DFT code, r²SCAN relaxation (6 atoms, 1,056 k-points, 5 steps): 13 s on 16 vCPUs (AMD EPYC).", "Our DFT code, r²SCAN single point with band energies (6 atoms, 540 k-points, bands at 450 k-points): 9 s on 16 vCPUs (AMD EPYC).", "Our DFT code, r²SCAN single point with density of states (6 atoms, 256 k-points, 2,048-point k-mesh for the density of states): 24 s on 4 vCPUs (AMD EPYC).", "Our DFT code, r²SCAN+SOC single point with density of states (6 atoms, 256 k-points, 2,048-point k-mesh for the density of states): 22 s on 16 vCPUs (AMD EPYC).", "Together these used 20 vCPU-minutes."]}}